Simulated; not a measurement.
{"formula": "MgInVO4", "space_group": "P4_1", "property": "band gap", "method": {"name": "HSE06, without phonons or spin–orbit coupling", "program": "dft", "known_error": "In our tests on seven magnetic oxides of Ti or V, HSE06's gap was 0.9 to 2.2 eV wider than the measured one."}, "notes": ["The least direct gap is taken within one spin.", "HSE06's band edges were sought on its k-mesh, at points where the ground state's bands lie at or near their edges, and where its own levels pointed to a narrower gap. So a place that symmetry doesn't fix is usually taken from those bands, and is only rough.", "Excitations within a partly filled d shell can absorb light far below this gap.", "HSE06 with spin–orbit coupling isn't set up here for magnets.", "Spin–orbit coupling, which is left out, may change this gap.", "Coordinates of k are in the reciprocal axes of the conventional cell.", "The remaining notes are on the crystal's structure and ground state.", "r²SCAN+U can choose the wrong magnetic order, or give one to a crystal that really has none.", "With a U, an order of the d orbitals can distort a crystal far more than it really does."], "caution": "The crystal's structure or ground state is in some doubt; see the notes after the results.", "structure": {"cell": {"a": 6.179, "c": 8.61}, "sites": [["Mg", "4a", 0.2487, 0.2499, 0], ["In", "4a", 0.0009, 0.7399, 0.1243], ["V", "4a", 0.2633, 0.5005, 0.376], ["O", "4a", 0.0239, 0.2597, 0.3744], ["O", "4a", 0.0282, 0.7338, 0.3764], ["O", "4a", 0.2571, 0.495, 0.609], ["O", "4a", 0.269, 0.5091, 0.1405]], "relaxed_in": "r²SCAN+U (U = 1 eV on V)", "starting_structure": "a calculated one from the Open Quantum Materials Database"}, "values": {"band_gap_eV": 2.95, "gap_type": "indirect", "valence_top_at": "near k = (0.5, 0.5, 0.28)", "conduction_bottom_at": "Γ", "least_direct_gap_eV": 3.07, "least_direct_gap_at": "Γ", "band_gap_with_spin_orbit_eV": null, "sizes_of_the_largest_moments_within_atomic_spheres_μB": {"V": 1.56}}, "ground_state": {"method": "r²SCAN+U", "program": "dft", "energy_above_hull_meV_per_atom": 47, "band_gap_eV": 1.57, "magnetic_order": "ferromagnetic", "kind_of_order_is_decided_in_this_method": false}, "notes_on_the_results": {"notes": ["Both edges belong to the majority spin.", "The remaining notes are on the crystal's structure and ground state.", "The crystal's structure is within 0.1 Å of space group P4_122.", "The crystal's relaxation began in space group P4_122 with 28 atoms in the primitive cell, and didn't keep that symmetry.", "The magnetic order is undecided, since the lowest states are too close to rank with confidence.", "The gap depends on the order: in r²SCAN+U and on the same k-points, another state, with opposed spins and no net moment, has a gap that is 0.11 eV wider."]}, "run_times": {"this_property": ["HSE06 single point with band energies (28 atoms, 32 k-points, bands at 3 k-points, spin-polarised): 4.3 min on 16 vCPUs (Intel Xeon)."]}}